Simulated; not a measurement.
{"formula": "La2U2O7", "space_group": "Fd-3m", "property": "band gap", "method": {"name": "HSE06, without phonons or spin–orbit coupling", "program": "dft", "known_error": "We have no test on such magnets, and in our tests on four magnetic dioxides of actinides HSE06 missed the measured gap by 0.3 eV on average."}, "notes": ["HSE06 with spin–orbit coupling isn't set up here for magnets.", "Spin–orbit coupling, which is left out, splits a partly filled f shell, and may change this gap markedly.", "The remaining notes are on the crystal's structure and ground state.", "The ground state's moments on uranium are the spins alone, without the orbital moments that spin–orbit coupling brings. The real moments on uranium, and their order, may be quite different, or they may vanish.", "r²SCAN+U can choose the wrong magnetic order, or give one to a crystal that really has none."], "caution": "Some of these results are doubtful; see the notes after them.", "values": {"band_gap_eV": 0.93, "gap_type": "direct", "valence_top_at": "Γ", "conduction_bottom_at": "Γ", "least_direct_gap_eV": 0.93, "band_gap_with_spin_orbit_eV": null, "sizes_of_the_largest_moments_within_atomic_spheres_μB": {"U": 1.65}}, "structure": {"origin_choice": 2, "cell": {"a": 11.218}, "sites": [["La", "16c", 0, 0, 0], ["U", "16d", 0.5, 0.5, 0.5], ["O", "8a", 0.125, 0.125, 0.125], ["O", "48f", 0.4051, 0.125, 0.125]], "relaxed_in": "r²SCAN+U (U = 1 eV on uranium)", "starting_structure": "a calculated one from the Alexandria database"}, "ground_state": {"method": "r²SCAN+U", "program": "dft", "energy_above_hull_meV_per_atom": 10, "band_gap_eV": 0.28, "band_gap_with_spin_orbit_eV": 0.0, "magnetic_order": "ferromagnetic"}, "notes_on_the_results": {"notes": ["Both edges belong to the majority spin.", "HSE06's state is the lower of two that were found with the d or f orbitals filled differently, by 62 meV per atom.", "The remaining notes are on the crystal's structure and ground state.", "The gap depends on the magnetic order: on the k-points of the final runs in r²SCAN+U, an order with opposed spins at +2.7 meV per U has a gap about 0.3 eV wider than the given order's.", "A distortion to a lower symmetry shifts atoms by up to 0.03 Å, which is averaged out in the structure that is given."]}, "run_times": {"this_property": ["HSE06 single point with band energies, 3 runs (22 atoms, 3×3×3 k-mesh, spin-polarised): from 8.0 min to 20 min (both of those: bands at 4 k-points) on 16 vCPUs (Intel Xeon), summing to 45 min.", "PBEsol+U single point, 2 runs (22 atoms, 2×2×2 k-mesh, spin-polarised): 30 to 36 s each on 4 vCPUs (Intel Xeon).", "PBEsol+U search for the lowest filling of the orbitals (22 atoms, 2×2×2 k-mesh, spin-polarised, light settings): 12 min on 4 vCPUs (Intel Xeon).", "Together these used 13 vCPU-hours."]}}